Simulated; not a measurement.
{"formula": "LiAgSn2Cl6", "space_group": "R3", "property": "spin–orbit splittings at the band edges", "method": {"name": "r²SCAN with spin–orbit coupling", "program": "dft", "known_error": "In our tests on 11 semiconductors with no atom heavier than tellurium, r²SCAN's split-off energies were typically 5% under the measured ones (in Carrier and Wei, arXiv:cond-mat/0403409), while its gaps are usually too narrow, and its spin splittings have had only one test against measurement (Sakano et al., arXiv:1205.3005)."}, "notes": ["The bands, and so the gap, were made self-consistent with spin–orbit coupling, with no atom moved.", "Coordinates of k are in the reciprocal axes of the conventional cell.", "The remaining notes are on the crystal's structure and ground state.", "r²SCAN+rVV10 puts Cu's and Ag's filled d levels too high, so such a compound's gap is typically 1 to 2 eV too narrow, and can close."], "values": {"r²SCAN_gap_without_the_coupling_eV": 3.67, "r²SCAN_gap_with_the_coupling_eV": 3.54, "valence_top_at": "near k = (0.11, 0.03, 0.44)", "conduction_bottom_at": "near k = (0.12, 0.37, 0.84)", "valence_spin_splitting_meV": 33, "conduction_spin_splitting_meV": 100, "conduction_spin_splitting_coefficient_α_eV_Å": 0.54}, "structure": {"cell": {"a": 7.12, "c": 17.751}, "sites": [["Li", "3a", 0, 0, 0], ["Ag", "3a", 0, 0, 0.4895], ["Sn", "3a", 0, 0, 0.1993], ["Sn", "3a", 0, 0, 0.6932], ["Cl", "9b", 0.0106, 0.4151, 0.2678], ["Cl", "9b", 0.0453, 0.7498, 0.0999]], "relaxed_in": "r²SCAN+rVV10", "starting_structure": "a calculated one from the Alexandria database"}, "ground_state": {"method": "r²SCAN+rVV10", "program": "dft", "energy_above_hull_meV_per_atom": 35, "magnetic_order": "none"}, "notes_on_the_results": {"notes": ["Without the coupling, neither edge is a threefold level that lies clear of the other bands, so no split-off energy is given.", "Spins at the valence edge: the band's two branches lie 33 meV apart. The edge is a valley away from the k-points at which time reversal makes them meet, so it has no linear coefficient. Of such points the band comes nearest to the edge at Γ, 38 meV lower, near which its branches part by 2αk, with α of 0.38 eV Å along [0 0 1] and 0.12 across it.", "Spins at the conduction edge: the band's two branches lie 105 meV apart. The edge lies 0.140 Å⁻¹ from the zone-boundary point k = (0, 0.5, 1), where time reversal makes them meet, and 36 meV lower than the band there. Near that point they part by 2αk, with a linear coefficient α of 0.54 eV Å roughly along [3 −1 0], 0.18 roughly along [2 3 0], and next to nothing at right angles to both. The spins keep mostly to one axis, roughly along [1 3 2]. Their component along it makes up 90% of their squared length, with each direction of k weighted by its splitting squared. The points that are equivalent to it, or nearly, have other axes, and over them all the share is 65%. Rashba's pattern makes up 65% of the spins' squared length, with the same weights."]}, "run_times": {"this_property": ["r²SCAN single point, 2 runs (10 atoms): 8 s (50 k-points) and 9 s (162 k-points) on 4 vCPUs.", "r²SCAN single point with band energies, 3 runs (10 atoms, 50 k-points): from 10 s (bands at 42 k-points) to 23 s (bands at 22 k-points) on 4 vCPUs, summing to 43 s.", "r²SCAN+SOC single point with band energies (10 atoms, 50 k-points, with a search for the band edges over many further k-points): 32 s on 16 vCPUs (Intel Xeon).", "Together these used 13 vCPU-minutes."]}}